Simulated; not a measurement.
{"formula": "DyMnGe", "space_group": "Pnma", "property": "Bader charges", "method": {"name": "r²SCAN, with Bader's analysis of the density", "program": "our DFT code", "known_error": "In our tests on ten compounds of lanthanides with 4f in the core, our DFT code's charge on the lanthanide was 0.03 to 0.08 e higher than VASP's, and no other element's differed by more."}, "notes": ["A Bader charge is not an oxidation state: in a salt it's usually smaller, and in an alloy it also counts how the atoms share the space.", "Our own script averages the atoms' charges, and gives any maximum of the density on a bond between two like atoms of a non-metal or metalloid to those atoms.", "Electrons between the atoms, as in an electride, count as an atom's unless the density has a maximum there.", "The remaining notes are on the crystal's structure and ground state.", "Dy is calculated as trivalent, with its 4f electrons held in the core, so their moment and levels are left out. Its PAW file is pslibrary's, regenerated with an added f projector that was set by agreement with VASP.", "A non-collinear magnetic order, of which none was calculated, may be lower.", "r²SCAN can give a metal moments that are too large, or that the real one lacks, and can choose the wrong order.", "r²SCAN's large moments on Mn made several metals' volumes over 5% too large in our tests."], "structure": {"cell": {"a": 7.032, "b": 4.143, "c": 8.13}, "sites": [["Dy", "4c", 0.0222, 0.25, 0.1817], ["Mn", "4c", 0.1428, 0.25, 0.5614], ["Ge", "4c", 0.2737, 0.25, 0.8818]], "relaxed_in": "r²SCAN", "starting_structure": "a measured one from the Crystallography Open Database"}, "values": {"mean_charges_e": {"Dy": 1.44, "Mn": 0.21, "Ge": -1.65}, "mean_basin_volumes_Å3": {"Dy": 17.5, "Mn": 16.3, "Ge": 25.4}}, "ground_state": {"method": "r²SCAN", "program": "our DFT code", "energy_above_hull_meV_per_atom": 0, "magnetic_order_without_4f_moments": "antiferromagnetic"}, "run_times": {"this_property": ["Our DFT code, r²SCAN single point with Bader charges (12 atoms, 360 k-points, spin-polarised): 86 s on 16 vCPUs (AMD EPYC)."]}}